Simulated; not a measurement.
{"formula": "K2HgGeTe4", "space_group": "I-42m", "property": "spin–orbit splittings at the band edges", "method": {"name": "r²SCAN with spin–orbit coupling", "program": "dft", "known_error": "In our tests on 11 semiconductors with no atom heavier than tellurium, r²SCAN's split-off energies were typically 5% under the measured ones (in Carrier and Wei, arXiv:cond-mat/0403409), while its gaps are usually too narrow, and its spin splittings have had only one test against measurement (Sakano et al., arXiv:1205.3005)."}, "notes": ["The bands, and so the gap, were made self-consistent with spin–orbit coupling, with no atom moved.", "Coordinates of k are in the reciprocal axes of the conventional cell.", "The remaining notes are on the crystal's structure and ground state.", "With spin–orbit coupling a gap in r²SCAN+rVV10 is usually too narrow, so it needn't be nearer the real one than the gap without."], "caution": "Some of these results are doubtful; see the notes after them.", "values": {"r²SCAN_gap_without_the_coupling_eV": 0.49, "r²SCAN_gap_with_the_coupling_eV": 0.36, "valence_top_at": "Γ", "conduction_bottom_at": "near k = (0.99, 0.01, 0)", "valence_spin_splitting_meV": 0, "valence_spin_splitting_coefficient_α_eV_Å": "under 0.05", "conduction_spin_splitting_meV": 7, "conduction_spin_splitting_coefficient_α_eV_Å": 0.34}, "structure": {"cell": {"a": 8.504, "c": 7.238}, "sites": [["K", "4c", 0, 0.5, 0], ["Hg", "2a", 0, 0, 0], ["Ge", "2b", 0, 0, 0.5], ["Te", "8i", 0.1714, 0.1714, 0.2768]], "relaxed_in": "r²SCAN+rVV10", "starting_structure": "a calculated one, made by putting other elements into a structure from the Materials Project or the Crystallography Open Database and relaxing it with the learned potential PET-OMat"}, "ground_state": {"method": "r²SCAN+rVV10", "program": "dft", "energy_above_hull_meV_per_atom": 0, "magnetic_order": "none"}, "notes_on_the_results": {"notes": ["In so narrow a gap the coupling may have inverted the bands, which this calculation doesn't check.", "r²SCAN's gap with the coupling, 0.36 eV, is well under HSE06's with spin–orbit coupling, 0.75, which can make the spin splittings many times too large.", "Without the coupling, neither edge is a threefold level that lies clear of the other bands, so no split-off energy is given.", "Spins at the valence edge: the band's two branches lie within 1 meV of each other. Near Γ they have no splitting that is linear in k, or one with a coefficient under 0.05 eV Å. The fit gives about 0.014, which is too small to be resolved here.", "Spins at the conduction edge: the band's two branches lie 7.3 meV apart. The edge lies 0.011 Å⁻¹ from the zone-boundary point k = (1, 0, 0), where time reversal makes them meet, and 2.1 meV lower than the band there. Near that point they part by 2αk, with a linear coefficient α of 0.34 eV Å across [0 0 1] and next to nothing along it. The spins turn the opposite way to k as k goes round the point, in Dresselhaus's pattern. Their component along any one axis makes up at most 50% of their squared length, with each direction of k weighted by its splitting squared. Rashba's pattern makes up 0% of the spins' squared length, with the same weights.", "The remaining notes are on the crystal's structure and ground state.", "In r²SCAN+rVV10, a gap as narrow as this crystal's is often half the real one, or less."]}, "run_times": {"this_property": ["r²SCAN single point, 2 runs (8 atoms): 15 s (32 k-points) and 24 s (144 k-points) on 4 vCPUs (Intel Xeon).", "r²SCAN single point with band energies, 2 runs (8 atoms, 5×5×5 k-mesh): 30 s (bands at 22 k-points) and 50 s (bands at 60 k-points) on 4 vCPUs (Intel Xeon).", "r²SCAN+SOC single point with band energies (8 atoms, 4×4×4 k-mesh, with a search for the band edges over many further k-points): 58 s on 16 vCPUs (Intel Xeon).", "Together these used 23 vCPU-minutes."]}}